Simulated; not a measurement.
{"formula": "Sc4IrCu2Al", "space_group": "R-3m", "property": "electric field gradients and quadrupole couplings", "method": {"name": "r²SCAN", "program": "dft", "known_error": "These runs use's own PAW data, which differ from the ground state's."}, "notes": ["The gradients are for atoms at rest. Vzz is the tensor's principal value of largest size. A coupling is the size of eQVzz/h, for the isotope's tabulated quadrupole moment Q (Stone, IAEA, INDC(NDS)-0833, 2021). A site's number counts its element's sites in the structure's order.", "Spin–orbit coupling is left out, which can move the gradients at and beside Ir. In our tests it moved some heavy elements' by next to nothing, and Bi's in Bi₂Se₃ by over half."], "caution": "Some of these results are doubtful; see the notes after them.", "values": {"sites": {"Sc1": {"Vzz_1e21_V_per_m2": -1.38, "asymmetry": 0.0, "isotope": "45Sc", "quadrupole_coupling_size_MHz": 7.36, "highest_NQR_line_MHz": 1.58}, "Sc2": {"Vzz_1e21_V_per_m2": 0.88, "asymmetry": 0.0, "isotope": "45Sc", "quadrupole_coupling_size_MHz": 4.66, "highest_NQR_line_MHz": 0.998}, "Ir": {"Vzz_1e21_V_per_m2": 2.07, "asymmetry": 0.0, "Vzz_axis": "along c (towards a neighbouring Sc)", "isotope": "191Ir", "quadrupole_coupling_size_MHz": 40.8, "highest_NQR_line_MHz": 20.4}, "Cu": {"Vzz_1e21_V_per_m2": 0.08, "asymmetry": 0.0, "isotope": "63Cu", "quadrupole_coupling_size_MHz": 0.403, "highest_NQR_line_MHz": 0.202}, "Al": {"Vzz_1e21_V_per_m2": -0.86, "asymmetry": 0.0, "isotope": "27Al", "quadrupole_coupling_size_MHz": 3.04, "highest_NQR_line_MHz": 0.912}}}, "structure": {"cell": {"a": 4.619, "c": 22.794}, "sites": [["Sc", "6c", 0, 0, 0.1185], ["Sc", "6c", 0, 0, 0.3702], ["Ir", "3a", 0, 0, 0], ["Cu", "6c", 0, 0, 0.241], ["Al", "3b", 0, 0, 0.5]], "relaxed_in": "r²SCAN", "starting_structure": "a calculated one from the Alexandria database"}, "ground_state": {"method": "r²SCAN", "program": "dft", "energy_above_hull_meV_per_atom": 14, "magnetic_order": "none"}, "notes_on_the_results": {"notes": ["By Löwdin's projections in the DFT code, Ir's d orbitals hold 8.18 electrons, and dxy + dx²−y² − (dxz + dyz)/2 − dz² is +0.04, with z along the axis of Vzz. These counts move charge from anions to cations, so they compare only between sites with like neighbours, and to about 0.03 electron. A positive imbalance makes Vzz more positive, but uneven p orbitals, which aren't counted, often outweigh it.", "The gradient at Ir is less sure than the known error says.", "At Sc1, Sc2, Cu and Al, a coarser mesh of k-points may change the gradient by up to a quarter, or by 0.04 × 10²¹ V/m² where it is small."]}, "run_times": {"this_property": ["r²SCAN single point with electric field gradients (8 atoms, 2,916 k-points): 77 s on 4 vCPUs (Intel Xeon).", "r²SCAN single point with electric field gradients on a coarser k-mesh as a check (8 atoms, 1,372 k-points): 47 s on 4 vCPUs (Intel Xeon).", "r²SCAN single point (8 atoms, 784 k-points): 20 s on 4 vCPUs (AMD EPYC).", "Together these used 9.6 vCPU-minutes."]}}